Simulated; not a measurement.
{"formula": "Sc3CSeF", "space_group": "P2_1/m", "property": "Bader charges", "method": {"name": "r²SCAN, with Bader's analysis of the density", "program": "our DFT code", "known_error": "In our tests on over 100 crystals, our DFT code's and VASP's mean charges of an element differed by 0.01 e in the median, and by about 0.3 e at most, in perchlorates, where our DFT code's match a calculation with all the electrons."}, "notes": ["Sites are numbered by element in the order of the structure's list, and are given only where an element's atoms differ by 0.05 e or more.", "A Bader charge is not an oxidation state: in a salt it's usually smaller, and in an alloy it also counts how the atoms share the space.", "Our own script averages the atoms' charges, and gives any maximum of the density on a bond between two like atoms of a non-metal or metalloid to those atoms.", "Electrons between the atoms, as in an electride, count as an atom's unless the density has a maximum there."], "caution": "The crystal's structure or ground state is in some doubt; see the notes after the results.", "structure": {"cell": {"a": 7.287, "b": 3.471, "c": 7.812, "beta": 99.72}, "sites": [["Sc", "2e", 0.0686, 0.25, 0.3569], ["Sc", "2e", 0.2105, 0.25, 0.946], ["Sc", "2e", 0.6456, 0.25, 0.3521], ["C", "2e", 0.15, 0.25, 0.656], ["Se", "2e", 0.6583, 0.25, 0.7054], ["F", "2e", 0.623, 0.25, 0.0763]], "relaxed_in": "r²SCAN", "starting_structure": "a calculated one from the Alexandria database"}, "values": {"mean_charges_e": {"Sc": 1.52, "C": -2.26, "Se": -1.46, "F": -0.84}, "charges_of_unlike_sites_e": {"Sc1": 1.61, "Sc2": 1.22, "Sc3": 1.72}, "mean_basin_volumes_Å3": {"Sc": 12.8, "C": 18.2, "Se": 29.1, "F": 11.7}}, "ground_state": {"method": "r²SCAN", "program": "our DFT code", "energy_above_hull_meV_per_atom": 60, "magnetic_order": "none", "kind_of_order_is_decided_in_this_method": false}, "notes_on_the_results": {"notes": ["The remaining notes are on the crystal's structure and ground state.", "The magnetic order is undecided, since the lowest states are too close to rank with confidence."]}, "run_times": {"this_property": ["Our DFT code, r²SCAN single point with Bader charges (12 atoms, 462 k-points): 17 s on 16 vCPUs (AMD EPYC)."]}}